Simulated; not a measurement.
{"formula": "K2USn2S6", "space_group": "C2/m", "property": "orbital make-up of the electronic states", "method": {"name": "r²SCAN+rVV10, with Löwdin's projections of the states", "program": "our DFT code", "known_error": "In our tests on 61 crystals, our DFT code and VASP agreed within 0.05 eV on a centre and 1 point on a share nine times in ten, but another choice of orbitals often changes a share by 10 to 60% of itself, and typically moves a centre by 0.1 eV, or by 0.3 for an early metal's d and 0.7 for a metal's p."}, "notes": ["Our DFT code projects the states on free atoms' orbitals, made orthogonal by Löwdin's method, and our own script averages over energy, so counts and shares are approximate.", "A shell's centre is the mean energy of the middle 80% of its filled states, over all its element's atoms, and its marks are the means around their 10% and 90% points. Its count includes its share of the bonds, so a formally empty shell has one too.", "Energies are from the valence-band top, and states are counted down to −12 eV, or −17 for K 3p, U 6d, Sn 5s, Sn 5p and S 3p. A shell may have gaps between its marks, so its centre is a mean and needn't be a level. Weight in a distant band can pull a mark far out, and the centre too.", "In reality the 5f states of U are much changed by spin–orbit coupling and by correlation, which are left out, so their figures are only a rough guide.", "The shares of the highest filled and the lowest empty state are means over any states that are degenerate with them. Those within 0.3 eV can differ, since a flatter band nearby can outweigh that state.", "The rest of the states lies in shells that aren't named, such as most elements' outer s, or in no orbital, as between the atoms. Most metals' empty p shells aren't projected on, so their neighbours' counts and shares take in part of that weight.", "The d shell of U is wide enough to take in part of the neighbours' states, so its weight in the filled states can be too high.", "These states are calculated without spin–orbit coupling, which would split Sn 5p.", "The remaining notes are on the crystal's structure and ground state.", "The ground state's two gaps alone don't show whether spin–orbit coupling has inverted the bands.", "With spin–orbit coupling a gap in r²SCAN+rVV10 is usually too narrow, unless the bands are inverted, so it needn't be nearer the real one than the gap without."], "caution": "The crystal's structure or ground state is in some doubt; see the notes after the results.", "values": {"filled_shells": {"K 3p": {"electrons_per_atom": 6.0, "centre_eV": -13.74, "lower_mark_eV": -13.9, "upper_mark_eV": -13.4}, "U 6d": {"electrons_per_atom": 2.9, "centre_eV": null, "lower_mark_eV": null, "upper_mark_eV": -0.8}, "U 5f": {"electrons_per_atom": 2.7, "centre_eV": -1.46, "lower_mark_eV": -2.9, "upper_mark_eV": -0.1}, "Sn 5s": {"electrons_per_atom": 1.8, "centre_eV": -4.96, "lower_mark_eV": -8.8, "upper_mark_eV": -0.3}, "Sn 5p": {"electrons_per_atom": 1.6, "centre_eV": null, "lower_mark_eV": null, "upper_mark_eV": -2.3}, "S 3p": {"electrons_per_atom": 4.6, "centre_eV": -2.48, "lower_mark_eV": -4.4, "upper_mark_eV": -1.3}}, "shares_within_0.3_eV_of_the_valence_band_top_percent": {"U 5f": 34, "S 3p": 33, "Sn 5s": 25, "U 6d": 4, "Sn 5p": 1, "the rest": 3}, "shares_within_0.3_eV_of_the_conduction_band_bottom_percent": {"U 5f": 93, "S 3p": 3, "Sn 5p": 2, "the rest": 1}, "shares_of_the_highest_filled_state_percent": {"U 5f": 43, "S 3p": 31, "Sn 5s": 22, "the rest": 3}, "shares_of_the_lowest_empty_state_percent": {"U 5f": 98, "Sn 5p": 1, "the rest": 1}}, "structure": {"cell": {"a": 7.14, "b": 12.113, "c": 7.594, "beta": 109.16}, "sites": [["K", "4g", 0, 0.1767, 0], ["U", "2c", 0, 0, 0.5], ["Sn", "4h", 0, 0.331, 0.5], ["S", "4i", 0.2286, 0, 0.3033], ["S", "8j", 0.2217, 0.1549, 0.6976]], "relaxed_in": "r²SCAN+rVV10", "starting_structure": "a calculated one from the Alexandria database"}, "ground_state": {"method": "r²SCAN+rVV10", "program": "our DFT code", "energy_above_hull_meV_per_atom": 70, "magnetic_order": "none"}, "notes_on_the_results": {"notes": ["Part of U 6d lies far down, among the s bands, which pull its lower mark down to −12.5 eV, and can pull its centre too, which comes out at −4.98 eV, so neither is given as a value.", "Part of Sn 5p lies far down, among the s bands, which pull its lower mark down to −12.3 eV, and can pull its centre too, which comes out at −4.61 eV, so neither is given as a value.", "The highest energy at which K 3p holds most of the states is −13.61 eV, and the next band begins 0.25 eV above that.", "The remaining notes are on the crystal's structure and ground state.", "At its size, the gap in r²SCAN+rVV10 is typically 20 to 40% too narrow, by our tests, and can be under half the real one."]}, "run_times": {"this_property": ["Our DFT code, r²SCAN+rVV10 single point with density of states (11 atoms, 100 k-points, 800-point k-mesh for the density of states): 36 s on 16 vCPUs (AMD EPYC)."]}}